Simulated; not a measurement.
{"formula": "AgFe(SO4)2", "space_group": "C2/m", "property": "lattice thermal conductivity", "of": {"temperature_K": 300}, "method": {"name": "harmonic phonons by finite displacements in r²SCAN+U", "program": "Our DFT code for the forces and phonopy 4.13 for the interpolation, with our own scripts for the force constants and sums", "known_error": "In our tests of r²SCAN, 11 of 136 crystals with a measured structure had an imaginary mode, and in 7 crystals whose lowest mode was at 20i to 73i cm⁻¹, VASP's lay within 9 cm⁻¹ of it."}, "notes": ["Its magnetic state has less symmetry than its space group, as has any distortion that comes with it, which can split modes, and where it makes two kinds of one named point, the softer is listed.", "Wavevectors q are in the reciprocal axes of the conventional cell.", "The remaining notes are on the crystal's structure and ground state.", "In our tests on oxides, the gap in r²SCAN with a U missed measured ones by 0.5 eV on average, and was about as often too wide as too narrow.", "r²SCAN+U can choose the wrong magnetic order, or give one to a crystal that really has none."], "values": {"conductivity_W_per_m_K": null}, "structure": {"cell": {"a": 8.086, "b": 5.21, "c": 7.273, "beta": 90.46}, "sites": [["Ag", "2a", 0, 0, 0], ["Fe", "2c", 0, 0, 0.5], ["S", "4i", 0.3564, 0, 0.7182], ["O", "4i", 0.2369, 0, 0.563], ["O", "4i", 0.2809, 0, 0.8975], ["O", "8j", 0.0358, 0.2681, 0.302]], "relaxed_in": "r²SCAN+U (U = 2.5 eV on Fe)", "starting_structure": "a calculated one from the Materials Project"}, "ground_state": {"method": "r²SCAN+U", "program": "our DFT code", "energy_above_hull_meV_per_atom": 1, "magnetic_order": "antiferromagnetic"}, "notes_on_the_results": {"notes": ["No conductivity was calculated, since the Boltzmann equation needs every phonon to be real.", "There are imaginary modes at 1 of the 10 wavevectors that were calculated. The lowest calculated mode is 14i cm⁻¹ at q = (2/3, 0, −1/3). It has 49% of its kinetic energy on Ag and 47% on O. O moves furthest. So the crystal would probably distort at 0 K, unless zero-point motion prevents it. Heat can make such a structure stable, which harmonic phonons can't show. The interpolation between the waves goes down to 33i cm⁻¹, which may be its own error."]}, "run_times": {"this_property": ["Our DFT code, r²SCAN+U single point, 234 runs (spin-polarised): from 17 s (24 atoms, 96 k-points) to 2.3 min (120 atoms, 18 k-points) on 16 vCPUs, summing to 3.1 h.", "Our DFT code, PBEsol+U single point (24 atoms, 32 k-points, spin-polarised): 19 s on 4 vCPUs (AMD EPYC).", "Our DFT code, PBEsol+U single point (24 atoms, 128 k-points, spin-polarised): 20 s on 16 vCPUs (AMD EPYC).", "Our DFT code, PBEsol+U relaxation, 2 runs (24 atoms, spin-polarised): 18 s (64 k-points, 2 steps) and 21 s (32 k-points, 8 steps) on 16 vCPUs (AMD EPYC).", "Our DFT code, PBEsol+U single point with band energies, 2 runs (24 atoms, 128 k-points, spin-polarised): 26 s (bands at 47 k-points) and 42 s (bands at 214 k-points) on 16 vCPUs (AMD EPYC).", "Our DFT code, PBEsol+U DFPT permittivity and Born charges with their ground state (24 atoms, 84 k-points, further k-points of its own for the field's response, spin-polarised): 1.9 min on 16 vCPUs (AMD EPYC).", "phonopy, phonon spectrum and thermal properties from given force constants (12 atoms): 17 s on 4 vCPUs (Intel Xeon).", "phonopy, phonon density of states from given force constants (12 atoms): 10 s on 4 vCPUs (Intel Xeon).", "Together these used 50 vCPU-hours."]}}